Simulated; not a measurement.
{"formula": "La3NbSb5", "space_group": "P6_3/mcm", "property": "Mössbauer parameters", "of": {"nucleus": "121Sb"}, "method": {"name": "r²SCAN+rVV10", "program": "dft", "known_error": "In our tests its isomer shifts missed 16 measured ones by 0.5 mm/s on average, and its quadrupole couplings missed 83 measured ones of various elements, three of them Sb's, by 10% in the median."}, "notes": ["The parameters are for atoms at rest. Velocities are for the γ ray of 37.13 keV. The coupling is eQVzz, for the ground level's tabulated quadrupole moment Q of −543 mb (Stone, IAEA, INDC(NDS)-0833, 2021). A site's number counts its element's sites in the structure's order.", "The isomer shift is against InSb, from the density at the nucleus by a straight line that is fitted to the measured shifts of 16 sites. In our tests that line put InSb itself at +0.47 mm/s, and not at zero. How well it ranks similar crystals hasn't been tested.", "Spin–orbit coupling is left out, which can move the gradients at and beside Sb. In our tests it moved some heavy elements' by next to nothing, and Bi's in Bi₂Se₃ by over half."], "caution": "Some of these results are doubtful; see the notes after them.", "values": {"sites": {"Sb1": {"isomer_shift_mm_per_s": -0.1, "quadrupole_coupling_mm_per_s": -13.82, "Vzz_1e21_V_per_m2": 31.5, "asymmetry": 0, "Vzz_axis": "along c (towards a neighbouring Sb)"}, "Sb2": {"isomer_shift_mm_per_s": 0.65, "quadrupole_coupling_mm_per_s": -1.25, "Vzz_1e21_V_per_m2": 2.85, "asymmetry": 0.46, "Vzz_axis": "along c"}}, "mean_isomer_shift_mm_per_s": 0.35}, "structure": {"cell": {"a": 9.585, "c": 6.253}, "sites": [["La", "6g", 0.3823, 0, 0.25], ["Nb", "2b", 0, 0, 0], ["Sb", "4d", "1/3", "2/3", 0], ["Sb", "6g", 0.7456, 0, 0.25]], "relaxed_in": "r²SCAN+rVV10", "starting_structure": "a calculated one from the Alexandria database"}, "ground_state": {"method": "r²SCAN+rVV10", "program": "dft", "energy_above_hull_meV_per_atom": 42, "magnetic_order": "none"}, "notes_on_the_results": {"notes": ["At Sb1, a coarser mesh of k-points changes the quadrupole coupling by 0.89 mm/s.", "At Sb2, a coarser mesh of k-points changes the quadrupole coupling by 0.10 mm/s.", "By Löwdin's projections, Sb1's valence shell holds 1.60 s and 3.56 p electrons, of which the p orbital along the axis of Vzz holds 0.97 electrons, and the two across it 1.29 each on average; Sb2's valence shell holds 1.55 s and 3.61 p electrons, of which the p orbital along the axis of Vzz holds 1.19 electrons, and the two across it 1.21 each on average. These counts move charge from anions to cations, so they compare only between sites with like neighbours, and to about 0.03 electron. In our tests such counts followed large changes of a gradient, but not always those of about 10%. In a few test crystals an s electron was worth about −19 mm/s of shift, and a p electron +1."]}, "run_times": {"this_property": ["r²SCAN+rVV10 single point with electric field gradients, 2 runs (18 atoms): 18 s (216 k-points) and 28 s (490 k-points) on 16 vCPUs (Intel Xeon).", "r²SCAN+rVV10 single point (18 atoms, 216 k-points): 23 s on 16 vCPUs (Intel Xeon).", "Together these used 18 vCPU-minutes."]}}